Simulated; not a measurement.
{"formula": "Li3Cr2TiS6", "space_group": "C2/m", "property": "refractive index and optical absorption", "method": {"name": "r²SCAN by independent particles, moved to HSE06's gap, without excitons, local fields, phonons or spin–orbit coupling", "program": "our DFT code", "known_error": "We have no test on magnets, and in our tests on 54 other crystals with direct gaps over 1.2 eV, it missed the refractive index measured below the gap by 3% on average."}, "notes": ["HSE06 can open a false gap in a magnetic chalcogenide, pnictide or intermetallic compound of V, Cr, Fe, Co or Ni that is really a metal, or make a real gap far too wide: in one of our tests three times the measured one.", "The onsets share the error of HSE06's gap. In our tests on 44 magnetic insulators of 3d metals, HSE06 missed the measured gap, mostly an edge of absorption, by 0.7 eV on average, and was usually too wide.", "The remaining notes are on the crystal's structure and ground state.", "r²SCAN can choose the wrong magnetic order, or give one to a crystal that really has none."], "caution": "Some of these results are doubtful; see the notes after them.", "values": {"refractive_index_at_long_wavelengths": 2.72, "electronic_permittivity": 7.41, "refractive_index_at_589_nm": 3.21, "refractive_index_at_589_nm_by_polarisation": {"at 37° from a": 2.67, "at 32° from b": 3.35, "at 56° from a": 3.57}, "birefringence_at_long_wavelengths": 0.524, "birefringence_at_589_nm": 0.904, "abbe_number": null, "onset_of_direct_absorption_at_1_per_μm_eV": 1.92, "onset_above_band_gap_eV": 0.22, "onset_of_direct_absorption_at_10_per_μm_eV": 1.98, "direct_absorption_at_589_nm_per_μm": 13, "efficiency_of_an_ideal_solar_cell_0.5_μm_thick_by_direct_absorption_percent": 22.3}, "structure": {"cell": {"a": 15.726, "b": 3.499, "c": 7.261, "beta": 106.2}, "sites": [["Li", "2a", 0, 0, 0], ["Li", "4i", 0.3331, 0, 0.6687], ["Cr", "4i", 0.334, 0, 0.1682], ["Ti", "2c", 0, 0, 0.5], ["S", "4i", 0.1644, 0, 0.5982], ["S", "4i", 0.1739, 0, 0.066], ["S", "4i", 0.495, 0, 0.2544]], "relaxed_in": "r²SCAN", "starting_structure": "a calculated one, made by putting other elements into a structure from the Materials Project or the Crystallography Open Database and relaxing it with the learned potential PET-OMat"}, "ground_state": {"method": "r²SCAN", "program": "our DFT code", "energy_above_hull_meV_per_atom": 23, "magnetic_order": "antiferromagnetic"}, "repeats": [{"of": "an absorption spectrum", "report": ["Where the record gives no value, any figure that this repeat has for it isn't a value either.", "Optical spectrum by independent particles, in VASP with r²SCAN, on the structure that r²SCAN relaxed in our DFT code, without excitons, local fields, phonons or spin–orbit coupling. It takes from our DFT code what the highest bands add to ε₁.", "On its dense k-mesh VASP gives no insulator's spectrum, which happens where it finds the bands partly filled."]}], "notes_on_the_results": {"notes": ["Every transition is moved up by 1.53 eV, which makes the least direct gap 1.80 eV, as in HSE06. The band gap in HSE06 is 1.70 eV, and without phonons nothing is absorbed between the two.", "The transition across r²SCAN's least direct gap is forbidden or nearly so: its Kane energy 2|p|²/m is under 0.01 eV. No transition at that point up to 3.0 eV higher has a mean Kane energy of 1 eV.", "Some polarisation reaches 1 per μm at 1.87 eV, and at 2.08 eV all of them do, a spread of 0.22 eV. The first polarisation lies at 16° from b and the last at 37° from c, 83° apart.", "Up to 9 eV, the mean ε₂, smoothed by 0.1 eV, has peaks of 3.7 at 2.1 eV, 3.9 at 2.5 eV and 9.0 at 6.0 eV.", "Light of 589 nm lies above the direct gap, so the index there is the real part of a complex one, which we haven't tested and which can change fast with the wavelength. The mean index doesn't rise from 656 nm to 486, where it is 3.29 and 2.85, so it has no Abbe number.", "Sunlight (AM1.5G) offers 22.4 mA/cm² above the band gap of 1.70 eV, of which a film 500 nm thick on a mirror, with no reflection at its front, absorbs 17.4 by direct transitions. With only the radiative loss of a perfect absorber with that gap, a film's efficiency would be 22.3%. That is as uncertain as the absorption near the edge.", "The shift exceeds the gap that it corrects, so the strength of the absorption near the edge is uncertain. Where that absorption is strong, the index is uncertain too, even at long wavelengths. In a magnet one shift for all transitions is crude, and those within an ion's own shell, which colour many such crystals, are missing. Its magnetic order, with its orbitals, has less symmetry than the given structure, and so adds to any difference between polarisations. Domains, or warmth, would average that part out.", "The remaining notes are on the crystal's structure and ground state.", "In its magnetic order, a distortion strains the crystal by up to 0.2% and shifts atoms by up to 0.06 Å, which is averaged out in the structure that is given.", "Calculated moments can open a gap as narrow as this crystal's in one that is really a metal, as r²SCAN's do in TaSe₂, though a real gap may also be wider."]}, "run_times": {"this_property": ["Our DFT code, HSE06 single point with band energies (48 atoms, 12 k-points, bands at 7 k-points, spin-polarised): 95 s on 32 vCPUs (AMD EPYC).", "Our DFT code, r²SCAN single point with independent-particle optics (48 atoms, 192 k-points, 96-point k-mesh for the optics, 387 bands, k·p interpolation between the k-points, spin-polarised): 6.1 min on 16 vCPUs (AMD EPYC).", "Our DFT code, r²SCAN single point with independent-particle optics (48 atoms, 192 k-points, 1 k-point for the optics, 116 empty bands, spin-polarised): 46 min on 16 vCPUs (AMD EPYC).", "Together these used 15 vCPU-hours."]}}